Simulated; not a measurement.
{"molecule": "Co(NMe2)", "what": "How (dimethylamido)cobalt ionises, takes up an electron and breaks into ions, in the gas", "formula": "C2H6CoN", "ligands": {"NMe2": "dimethylamido"}, "about": "Each species is calculated as one molecule in vacuum, in its lowest form found. Molecules are chosen to fill series, and some have never been made.", "series": ["The ions of M(NMe2), in the gas", "The ions of CoX, in the gas", "Ions by the loss of NMe2 from M(NMe2), in the gas", "Ions by the loss of X from CoX, in the gas"], "method": {"program": "PySCF 2.15.1, with density fitting. Our own code converges most of its orbitals, by direct minimisation, moves the atoms, and does some of its sums in a faster order.", "structures": "Relaxed in ωB97X-D3(BJ) and def2-TZVP (def2-SVP on C and H past 12 atoms), with core potentials beyond Kr, and with diffuse s and p functions for an anion. Differences of its forces gave the harmonic vibrations. Hirshfeld's charges and spins rest on spherical, spin-restricted Hartree–Fock atoms in their ground configurations, with fractional fillings.", "search": "A neutral's shapes, conformers and spins were searched with the learned potential OrbMol-v2, and then with DFT. Each ion was relaxed in its likely spins, first in def2-SVP, from the neutral's structure, from forms that the potential proposed and, with up to 8 atoms, from stretched and bent ones. NMe2⁺ also started with a hydrogen moved on to the radical's N, O or S. An ion is given in the lowest form that any start reached, even if its bonds changed. Other isomers weren't searched for, and may lie lower.", "energies": "Differences of single points on those structures, with all electrons and scalar relativity (X2C), in x2c-TZVPPall with diffuse s, p and d functions (on H, x2c-TZVPall with a diffuse s). Each electronic state is the lowest found in ωB97X-D3(BJ), and the other methods start from it. Open shells are unrestricted, and so is a singlet where that was found to lower it. The main method is ωB97M-V, whose VV10 term is added after convergence, and B2GP-PLYP is a double hybrid. Each species has the spin that is lowest in ωB97M-V, unless all three other functionals put another lower. PBE0, and r²SCAN more so, tend to spread a hole or an extra electron too widely, which makes such ions too stable. An anion counts only if it holds its electron, in ωB97M-V and at its own structure, since the energy of one that doesn't depends on the basis.", "CCSD(T)": "On BHandHLYP's determinant of the same state, in x2c-QZVPPall with diffuse s to f functions (on H, x2c-TZVPPall with diffuse s and p). The empty orbitals are cut to the natural ones with fillings over about 10⁻⁴, and MP2 adds the rest. The valence is correlated, with the outer core of groups 1 to 12 and the filled d shell of groups 13 and 14. It isn't extrapolated to a complete basis.", "shared_terms": "Every method's value includes the same spin–orbit shift, from two-component X2C with Boettger's screening, in a split-valence basis, with 30% exact and 70% non-collinear Slater exchange, whose spin part is scaled where a transition metal's spin would otherwise change. In tests that scaling itself lowered a state by up to 0.14 eV (2% of an ionisation energy), and which states had it isn't recorded. The shift can also miss much of a degenerate level's lowering, which matters most in small radicals of heavy metals. Adiabatic values and thresholds are for 0 K, with the same unscaled zero-point energies. Vertical ones have none. An affinity is positive where the anion lies below the neutral.", "neutrals_whose_search_was_refined_in_PBE0-D3(BJ)_in_dft": ["NMe2"]}, "checks_against_measurements": ["On 24 measured vertical ionisation energies of transition metals' compounds (d⁰ and d¹⁰ halides and oxides, metallocenes and two carbonyls), ωB97M-V is off by a mean of 0.22 eV (2.3%), which passes the limit of 5% that was set beforehand, as do its trends. It had no case like this one, so this counts as unchecked.", "On 23 measured adiabatic ionisation energies of transition metals' compounds (small oxides, carbonyls, Cp compounds and three monofluorides), ωB97M-V is off by a mean of 0.22 eV (2.9%), which passes the limit of 5% that was set beforehand, as do its trends. It had no case like this one, so this counts as unchecked.", "On 36 measured adiabatic electron affinities of transition metals' compounds (mostly oxides and carbonyls, with only two halides), ωB97M-V is off by a mean of 0.20 eV (9.8%), which passes the limit of 12% that was set beforehand, as do its trends. It had no case like this one, so this counts as unchecked.", "On 14 measured vertical detachment energies (two thirds of them of metal halides' closed-shell anions), ωB97M-V is off by a mean of 0.13 eV (2.7%), but that is too few to judge. It gave no value for 1 more. Its mean signed error is -2.0%, and its largest is 0.22 eV. Its differences between related molecules are 17% off, and 5 of the 5 that are clearly not zero have the right sign. The other methods' mean errors are PBE0-D3(BJ) 11.1% on 14, r²SCAN-D4 15.0% on 14, B2GP-PLYP-D3(BJ) 5.4% on 14, CCSD(T) 1.2% on 14.", "On 16 measured thresholds of dissociative ionisation (of halomethanes, three hydrides and three carbonyls), ωB97M-V is off by a mean of 0.25 eV (2.1%), which passes the limit of 3% that was set beforehand, as do its trends. It had no case like this one, so this counts as unchecked.", "Vertical affinities and the other thresholds have no check of their own."], "check_of_the_search": "120 of these molecules, of up to 25 atoms, were drawn at random and calculated again from other starts, with twice the search. Of 63 main-group ones, 59 kept their ionisation energies and adiabatic affinity within 0.05 eV (about 0.5% of an ionisation energy), and in 1 a value changed by over 0.2 eV or only one search found the ion. Of 57 with a transition metal, 54 kept their ionisation energies and adiabatic affinity within 0.05 eV (about 0.5% of an ionisation energy), and in none a value changed by over 0.2 eV or only one search found the ion.", "check_in_a_second_code": "Psi4 1.11 repeated ωB97M-V's single points for 56 small molecules drawn at random, from its own first guess and with no search for the electronic state. Of 99 adiabatic ionisation energies and affinities, 88 agree within 0.02 eV (about 0.2% of an ionisation energy, or 1% of an affinity), and 9 differ by over 0.1 eV. In 8 of those Psi4's total energies are the higher, as they would be if it stopped in a higher state. The median difference is 0.3 meV. ", "doubts": ["Some of these results are doubtful; see the notes after them."], "ionisation": {"vertical_ionisation_energy": {"eV": {"ωB97M-V": 6.76, "PBE0-D3(BJ)": 6.61, "r²SCAN-D4": 6.65, "B2GP-PLYP-D3(BJ)": 6.21, "CCSD(T)": 6.8}, "agreement": "They agree on its sign, and span 0.59 eV (9% of ωB97M-V's).", "of_which_eV": {"spin–orbit": 0.07}}, "adiabatic_ionisation_energy": {"eV": {"ωB97M-V": 6.74, "PBE0-D3(BJ)": 6.6, "r²SCAN-D4": 6.64, "B2GP-PLYP-D3(BJ)": 6.22, "CCSD(T)": 6.81}, "agreement": "They agree on its sign, and span 0.59 eV (9% of ωB97M-V's).", "of_which_eV": {"zero-point": 0.0, "spin–orbit": 0.07}}, "the_ion's_relaxation_from_the_neutral's_structure_in_ωB97M-V_eV": -0.02, "the_orbital_that_is_emptied_in_ωB97M-V": {"percent_on": {"Co 3d": 99}, "rms_radius_Å": 0.7, "without_that_electron_it_is_a": "quartet"}}, "attachment": {"vertical_electron_affinity": {"eV": {"ωB97M-V": 0.7, "PBE0-D3(BJ)": 0.8, "r²SCAN-D4": 0.86, "B2GP-PLYP-D3(BJ)": 0.87, "CCSD(T)": 0.92}, "agreement": "They agree on its sign, and span 0.22 eV (31% of ωB97M-V's).", "of_which_eV": {"spin–orbit": -0.06}}, "adiabatic_electron_affinity": {"eV": {"ωB97M-V": 0.9, "PBE0-D3(BJ)": 0.94, "r²SCAN-D4": 0.95, "B2GP-PLYP-D3(BJ)": 1.07, "CCSD(T)": 1.02}, "agreement": "They agree on its sign, and span 0.17 eV (19% of ωB97M-V's).", "of_which_eV": {"zero-point": 0.04, "spin–orbit": -0.06}}, "anion's_vertical_detachment_energy": {"eV": {"ωB97M-V": 1.34, "PBE0-D3(BJ)": 1.11, "r²SCAN-D4": 1.14, "B2GP-PLYP-D3(BJ)": 1.13, "CCSD(T)": 1.31}, "agreement": "They agree on its sign, and span 0.23 eV (17% of ωB97M-V's).", "of_which_eV": {"spin–orbit": 0.0}}, "the_ion's_relaxation_from_the_neutral's_structure_in_ωB97M-V_eV": -0.16, "the_extra_electron's_orbital_in_the_relaxed_anion_in_ωB97M-V": {"percent_on": {"Co 4s": 65, "Co 3d": 27, "beyond the free atoms' filled and partly filled shells": 5}, "rms_radius_Å": 1.9, "without_that_electron_it_is_a": "quintet"}}, "breaking": {"a_threshold_is": "The least energy that an electron has to bring, for two parts at rest in their lowest forms. An ion can appear later than that, since no barrier or rate of breaking is calculated, and attachment happens only at the molecule's resonances, which aren't calculated either. A negative threshold means that the step gives out energy. To break a bond into neutrals or an ion pair, an electron usually has to excite the molecule first, which can take several eV more than the energy given. Only the breaks that are listed were calculated, and another, such as one within a ligand or the loss of H2 or HX, may need less.", "breaks": [{"parts": [{"species": "Co", "name": "cobalt atom", "spins": {"Co": "quartet", "Co⁺": "triplet", "Co⁻": "triplet"}, "in_ωB97M-V_eV": {"adiabatic ionisation energy": 7.25, "adiabatic electron affinity": 1.0}}, {"species": "NMe2", "name": "dimethylaminyl radical", "spins": {"NMe2": "doublet", "NMe2⁺": "singlet", "NMe2⁻": "singlet"}, "in_ωB97M-V_eV": {"adiabatic ionisation energy, to NMe2⁺ (rearranged)": 5.76, "adiabatic electron affinity": 0.47}, "notes": ["NMe2⁺ has 1 stretched or broken C–H bond (1.97 Å) and 1 new N–H contact at a bonding distance (1.02 Å).", "In the search's def2-SVP, the lowest form with the neutral's bonds is a triplet 3.2 eV higher, which may not be a minimum."]}], "thresholds": [{"bond dissociation energy at 0 K": "Co(NMe2) → Co + NMe2", "eV": {"ωB97M-V": 2.42, "PBE0-D3(BJ)": 2.18, "r²SCAN-D4": 2.28, "B2GP-PLYP-D3(BJ)": 1.84, "CCSD(T)": 2.62}, "agreement": "They agree on its sign, and span 0.78 eV (32% of ωB97M-V's).", "of_which_eV": {"zero-point": -0.09, "spin–orbit": 0.06}}, {"dissociative ionisation": "e⁻ + Co(NMe2) → Co⁺ + NMe2 + 2 e⁻", "eV": {"ωB97M-V": 9.67, "PBE0-D3(BJ)": 9.81, "r²SCAN-D4": 10.26, "B2GP-PLYP-D3(BJ)": 9.26, "CCSD(T)": 10.02}, "agreement": "They agree on its sign, and span 1.00 eV (10% of ωB97M-V's).", "of_which_eV": {"zero-point": -0.09, "spin–orbit": 0.01}, "dissociation_energy_of_Co(NMe2)⁺_into_these_in_ωB97M-V_eV": 2.94}, {"dissociative ionisation": "e⁻ + Co(NMe2) → Co + NMe2⁺ (rearranged) + 2 e⁻", "eV": {"ωB97M-V": 8.18, "PBE0-D3(BJ)": 8.07, "r²SCAN-D4": 8.27, "B2GP-PLYP-D3(BJ)": 7.57, "CCSD(T)": 8.36}, "agreement": "They agree on its sign, and span 0.79 eV (10% of ωB97M-V's).", "of_which_eV": {"zero-point": 0.06, "spin–orbit": 0.06}, "dissociation_energy_of_Co(NMe2)⁺_into_these_in_ωB97M-V_eV": 1.44}, {"dissociative attachment": "e⁻ + Co(NMe2) → Co⁻ + NMe2", "eV": {"ωB97M-V": 1.42, "PBE0-D3(BJ)": 1.31, "r²SCAN-D4": 1.37, "B2GP-PLYP-D3(BJ)": 0.97, "CCSD(T)": 1.56}, "agreement": "They agree on its sign, and span 0.59 eV (42% of ωB97M-V's).", "of_which_eV": {"zero-point": -0.09, "spin–orbit": 0.07}, "dissociation_energy_of_Co(NMe2)⁻_into_these_in_ωB97M-V_eV": 2.33}, {"dissociative attachment": "e⁻ + Co(NMe2) → Co + NMe2⁻", "eV": {"ωB97M-V": 1.96, "PBE0-D3(BJ)": 1.79, "r²SCAN-D4": 1.88, "B2GP-PLYP-D3(BJ)": 1.37, "CCSD(T)": 2.11}, "agreement": "They agree on its sign, and span 0.74 eV (38% of ωB97M-V's).", "of_which_eV": {"zero-point": -0.17, "spin–orbit": 0.06}, "dissociation_energy_of_Co(NMe2)⁻_into_these_in_ωB97M-V_eV": 2.86}, {"ion pair": "e⁻ + Co(NMe2) → Co⁻ + NMe2⁺ (rearranged) + e⁻", "eV": {"ωB97M-V": 7.18, "PBE0-D3(BJ)": 7.2, "r²SCAN-D4": 7.36, "B2GP-PLYP-D3(BJ)": 6.7, "CCSD(T)": 7.29}, "agreement": "They agree on its sign, and span 0.66 eV (9% of ωB97M-V's).", "of_which_eV": {"zero-point": 0.06, "spin–orbit": 0.07}}]}], "notes": ["In ωB97M-V the lowest dissociative ionisation here is e⁻ + Co(NMe2) → Co + NMe2⁺ (rearranged) + 2 e⁻, at 8.18 eV. It's the lowest in the other methods too.", "Of the thresholds given, the lowest whose ion keeps its own bonds is e⁻ + Co(NMe2) → Co⁺ + NMe2 + 2 e⁻, at 9.67 eV.", "In ωB97M-V the lowest dissociative attachment here is e⁻ + Co(NMe2) → Co⁻ + NMe2, at 1.42 eV. It's the lowest in the other methods too."]}, "structures": [{"species": "Co(NMe2)", "spin": "triplet", "⟨S²⟩_in_ωB97M-V": 2.2, "spins_relaxed": ["singlet", "triplet", "quintet"], "electronic_energies_of_other_low_spins_over_this_one_eV": {"quintet": {"ωB97M-V": 0.35, "PBE0-D3(BJ)": 0.09, "r²SCAN-D4": 0.11, "B2GP-PLYP-D3(BJ)": -0.04}}, "starts_relaxed": {"by the learned potential": 42, "by DFT": 3}, "in_ωB97X-D3(BJ)": {"parts": [{"part": "Co", "count": 1, "Hirshfeld_charge_e": 0.23, "Hirshfeld_spin": 1.86}, {"part": "NMe2", "count": 1, "distances_Å": {"Co–N": 1.782}, "Hirshfeld_charge_e": -0.23, "Hirshfeld_spin": 0.14}], "zero_point_energy_eV": 2.21, "atoms_Å": "Co 0.000 0.000 0.000; C 1.617 -1.988 1.254; N 1.375 -0.594 0.965; C 2.370 0.264 1.567; H 2.600 -2.316 0.877; H 0.858 -2.623 0.791; H 1.602 -2.189 2.338; H 2.388 0.160 2.664; H 2.175 1.314 1.338; H 3.383 0.026 1.202"}}, {"species": "Co(NMe2)⁺", "spin": "quartet", "⟨S²⟩_in_ωB97M-V": 3.76, "spins_relaxed": ["doublet", "quartet", "sextet"], "electronic_energies_of_other_low_spins_over_this_one_eV": {"doublet": {"ωB97M-V": 0.25, "PBE0-D3(BJ)": 0.31, "r²SCAN-D4": 0.34, "B2GP-PLYP-D3(BJ)": 0.29, "note": "This is a mixture of spins (⟨S²⟩ is 1.76 in ωB97M-V), so the pure doublet's gap may differ much."}}, "starts_relaxed": {"by the learned potential": 24, "by DFT": 6}, "in_ωB97X-D3(BJ)": {"parts": [{"part": "Co", "count": 1, "Hirshfeld_charge_e": 0.71, "Hirshfeld_spin": 2.25}, {"part": "NMe2", "count": 1, "distances_Å": {"Co–N": 1.821}, "Hirshfeld_charge_e": 0.29, "Hirshfeld_spin": 0.75}], "zero_point_energy_eV": 2.206, "atoms_Å": "Co 0.000 0.000 0.000; C -0.783 2.485 -1.238; N -1.115 1.109 -0.919; C -2.420 0.701 -1.403; H 0.203 2.752 -0.857; H -0.799 2.629 -2.324; H -1.530 3.158 -0.801; H -3.195 1.343 -0.969; H -2.632 -0.337 -1.143; H -2.464 0.813 -2.492"}}, {"species": "Co(NMe2)⁻", "spin": "quartet", "⟨S²⟩_in_ωB97M-V": 3.77, "spins_relaxed": ["doublet", "quartet"], "electronic_energies_of_other_low_spins_over_this_one_eV": {"doublet": {"ωB97M-V": 0.47, "PBE0-D3(BJ)": 0.46, "r²SCAN-D4": 0.36, "B2GP-PLYP-D3(BJ)": 0.1, "note": "This is a mixture of spins (⟨S²⟩ is 1.70 in ωB97M-V), so the pure doublet's gap may differ much."}}, "starts_relaxed": {"by the learned potential": 14, "by DFT": 3}, "in_ωB97X-D3(BJ)": {"parts": [{"part": "Co", "count": 1, "Hirshfeld_charge_e": -0.49, "Hirshfeld_spin": 2.88}, {"part": "NMe2", "count": 1, "distances_Å": {"Co–N": 1.901}, "Hirshfeld_charge_e": -0.51, "Hirshfeld_spin": 0.12}], "zero_point_energy_eV": 2.167, "atoms_Å": "Co 0.000 0.000 0.000; C 1.766 -2.020 1.235; N 1.542 -0.643 0.908; C 2.508 0.200 1.548; H 2.774 -2.370 0.926; H 1.031 -2.659 0.734; H 1.694 -2.228 2.324; H 2.483 0.132 2.657; H 2.339 1.249 1.283; H 3.550 -0.052 1.253"}}], "notes_on_the_results": {"doubts": ["The methods disagree on the spin of Co(NMe2): the quintet is lower in B2GP-PLYP-D3(BJ), by up to 0.04 eV. The relaxed Co(NMe2) is taken as the triplet in every method.", "In ωB97M-V, Co(NMe2) is a mixture of spins (⟨S²⟩ is 2.20, against 2.00 for a pure triplet), and no energy is corrected for that.", "In PBE0-D3(BJ), Co(NMe2) slid away from the electronic state that it started in.", "The lowest state of Co(NMe2)⁺ at the neutral's structure differs from the neutral's by more than one electron's orbital, so a spectrum's first strong band may be another's.", "In PBE0-D3(BJ), Co(NMe2)⁻ at the neutral's structure slid away from the electronic state that it started in."]}, "run_times": ["search over shapes, conformers and spins, with the learned potential OrbMol-v2 (10 atoms): 26 s on 4 vCPUs (AMD EPYC).", "ωB97X-D3(BJ) relaxations of a neutral species, with its vibrations, and its single points in four functionals and with spin–orbit coupling, and its ions at that structure, its Hartree–Fock orbitals and its dipole in small fields, in PySCF, 3 runs (1 to 10 atoms): 77 to 2,132 s each on 4 vCPUs (AMD EPYC).", "CCSD(T) in a quadruple-zeta basis, in PySCF, 6 runs (10 atoms): 596 to 1,512 s each on 16 vCPUs (AMD EPYC, Intel Xeon).", "search over the ions' shapes, conformers and spins, with the learned potential OrbMol-v2, 2 runs (9 to 10 atoms): 36 to 78 s each on 4 vCPUs (AMD EPYC).", "ωB97X-D3(BJ) relaxations of a cation, with its vibrations, and its single points in four functionals and with spin–orbit coupling, in PySCF, 3 runs (1 to 10 atoms): 26 to 1,416 s each on 4 vCPUs (AMD EPYC, Intel Xeon).", "ωB97X-D3(BJ) relaxations of an anion, with its vibrations, and its single points in four functionals and with spin–orbit coupling, in PySCF, 3 runs (1 to 10 atoms): 38 to 2,126 s each on 4 vCPUs (AMD EPYC).", "CCSD(T) in a quadruple-zeta basis, in PySCF, 6 runs (1 to 9 atoms): 13 to 250 s each on 4 vCPUs (AMD EPYC, Intel Xeon)."]}